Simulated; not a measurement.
{"formula": "Zn2(OH)3Cl", "space_group": "Pnma", "property": "spin–orbit splittings at the band edges", "method": {"name": "r²SCAN with spin–orbit coupling", "program": "dft", "known_error": "In our tests on 11 semiconductors with no atom heavier than tellurium, r²SCAN's split-off energies were typically 5% under the measured ones (in Carrier and Wei, arXiv:cond-mat/0403409), while its gaps are usually too narrow, and its spin splittings have had only one test against measurement (Sakano et al., arXiv:1205.3005)."}, "notes": ["The bands, and so the gap, were made self-consistent with spin–orbit coupling, with no atom moved.", "The crystal has an inversion, which with time reversal keeps every level twofold, so no band's spins are split.", "The remaining notes are on the crystal's structure and ground state.", "The gap in r²SCAN is typically 20 to 30% too narrow, by our tests."], "values": {"r²SCAN_gap_without_the_coupling_eV": 3.44, "r²SCAN_gap_with_the_coupling_eV": 3.43, "valence_top_at": "Γ", "conduction_bottom_at": "Γ", "valence_spin_splitting_meV": 0, "valence_spin_splitting_coefficient_α_eV_Å": 0, "conduction_spin_splitting_meV": 0, "conduction_spin_splitting_coefficient_α_eV_Å": 0}, "structure": {"cell": {"a": 6.221, "b": 6.891, "c": 9.203}, "sites": [["Zn", "4a", 0, 0, 0], ["Zn", "4c", 0.2034, 0.25, 0.2442], ["O", "4c", 0.1786, 0.25, 0.0175], ["O", "8d", 0.0516, 0.5565, 0.7844], ["H", "4c", 0.3183, 0.25, 0.9715], ["H", "8d", 0.0658, 0.0546, 0.7211], ["Cl", "4c", 0.1846, 0.25, 0.5398]], "relaxed_in": "r²SCAN", "starting_structure": "a guess, made by putting other elements into another crystal's structure, and relaxing or resizing it with learned potentials"}, "ground_state": {"method": "r²SCAN", "program": "dft", "energy_above_hull_meV_per_atom": 0, "magnetic_order": "none"}, "notes_on_the_results": {"notes": ["Without the coupling, neither edge is a threefold level that lies clear of the other bands, so no split-off energy is given."]}, "run_times": {"this_property": ["r²SCAN+SOC single point with band energies (36 atoms, 24 k-points, with a search for the band edges over many further k-points): 28 s on 16 vCPUs (Intel Xeon)."]}}